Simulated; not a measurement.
{"formula": "TiPd14Ag", "space_group": "P4/mmm", "property": "electric field gradients and quadrupole couplings", "method": {"name": "r²SCAN", "program": "our DFT code", "known_error": "In our tests on 74 crystals, 83 quadrupole couplings of various elements lay typically 10% from the measured ones, and within 25% four times in five, though small ones can be far off."}, "notes": ["The gradients are for atoms at rest. Vzz is the tensor's principal value of largest size. A coupling is the size of eQVzz/h, for the isotope's tabulated quadrupole moment Q (Stone, IAEA, INDC(NDS)-0833, 2021). A site's number counts its element's sites in the structure's order."], "caution": "Some of these results are doubtful; see the notes after them.", "structure": {"cell": {"a": 5.566, "c": 7.758}, "sites": [["Ti", "1a", 0, 0, 0], ["Pd", "1b", 0, 0, 0.5], ["Pd", "1d", 0.5, 0.5, 0.5], ["Pd", "2e", 0, 0.5, 0.5], ["Pd", "2f", 0, 0.5, 0], ["Pd", "8r", 0.2453, 0.2453, 0.2462], ["Ag", "1c", 0.5, 0.5, 0]], "relaxed_in": "r²SCAN", "starting_structure": "a calculated one from the Alexandria database"}, "values": {"sites": {"Ti": {"Vzz_1e21_V_per_m2": -1.22, "asymmetry": 0.0, "Vzz_axis": "along c", "isotope": "49Ti", "quadrupole_coupling_size_MHz": 7.26, "highest_NQR_line_MHz": 1.56}, "Pd1": {"Vzz_1e21_V_per_m2": -2.24, "asymmetry": 0.0, "isotope": "105Pd", "quadrupole_coupling_size_MHz": 35.8, "highest_NQR_line_MHz": 10.7}, "Pd2": {"Vzz_1e21_V_per_m2": -3.13, "asymmetry": 0.0, "isotope": "105Pd", "quadrupole_coupling_size_MHz": 49.9, "highest_NQR_line_MHz": 15.0}, "Pd3": {"Vzz_1e21_V_per_m2": -1.21, "asymmetry": 0.55, "isotope": "105Pd", "quadrupole_coupling_size_MHz": 19.2, "highest_NQR_line_MHz": 5.49}, "Pd4": {"Vzz_1e21_V_per_m2": 6.54, "asymmetry": 0.22, "isotope": "105Pd", "quadrupole_coupling_size_MHz": 104, "highest_NQR_line_MHz": 31.0}, "Pd5": {"Vzz_1e21_V_per_m2": 3.93, "asymmetry": 0.21, "isotope": "105Pd", "quadrupole_coupling_size_MHz": 62.6, "highest_NQR_line_MHz": 18.6}, "Ag": {"Vzz_1e21_V_per_m2": 1.47, "asymmetry": 0.0}}}, "ground_state": {"method": "r²SCAN", "program": "our DFT code", "energy_above_hull_meV_per_atom": 21, "magnetic_order": "none"}, "notes_on_the_results": {"notes": ["The gradient at Pd1, Pd2, Pd3, Pd4 and Pd5 is what is left of large parts that cancel. In our repeats of gradients over 0.3 × 10²¹ V/m² that passed our other checks, our DFT code's and VASP's sizes differed by over a quarter at 3 of 36 sites of Pd and 12 of 55 of Pt.", "At Pd1, Pd2, Pd3, Pd4, Pd5 and Ag, a coarser mesh of k-points may change the gradient by up to a quarter, or by 0.04 × 10²¹ V/m² where it is small."]}, "run_times": {"this_property": ["Our DFT code, r²SCAN single point with electric field gradients (16 atoms, 768 k-points): 14 s on 16 vCPUs (AMD EPYC).", "Our DFT code, r²SCAN single point with electric field gradients (16 atoms, 392 k-points): 62 s on 4 vCPUs (Intel Xeon).", "Together these used 7.9 vCPU-minutes."]}}